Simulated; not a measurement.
{"formula": "Sb2Te", "space_group": "P-3m1", "property": "vacancy", "of": {"defect": "Sb vacancy", "charge": 0}, "method": {"name": "r²SCAN+rVV10 supercell, relaxed in a fixed cell", "program": "dft", "known_error": "In 25 pure metals the vacancy's energy was 0.3 eV from the measured one on average and up to 1.1 eV off; no alloy or metallic compound was checked, and of magnetic compounds only two oxides, whose O vacancies were 0.3 and 0.9 eV too high."}, "notes": ["An element's sites are numbered in the order in which the structure lists them.", "The values leave out spin–orbit coupling."], "caution": "The crystal's structure or ground state is in some doubt; see the notes after the results.", "values": {"formation_energy_with_its_atom_put_in_its_element_eV": null, "element_as": null, "change_of_net_moment_muB": null}, "structure": {"cell": {"a": 4.31, "c": 17.787}, "sites": [["Sb", "2c", 0, 0, 0.3489], ["Sb", "2d", "1/3", "2/3", 0.11], ["Sb", "2d", "1/3", "2/3", 0.4343], ["Te", "1a", 0, 0, 0], ["Te", "2d", "1/3", "2/3", 0.7948]], "relaxed_in": "r²SCAN+rVV10", "starting_structure": "a calculated one from the Materials Project"}, "ground_state": {"method": "r²SCAN+rVV10", "program": "dft", "energy_above_hull_meV_per_atom": 6, "magnetic_order": "none"}, "notes_on_the_results": {"notes": ["Its energy isn't settled. The electrons or holes that it frees crowd the bands of so small a supercell, which can make its energy far too high. In a supercell of 63 atoms that repeats every 11.4 Å, the calculation gave 0.26 eV for the vacancy on Sb2, against rhombohedral Sb (space group R-3m). The vacancy is set against the supercell relaxed without it, which lies 0.02 eV above the undistorted crystal. A lone vacancy's energy in this crystal may be very different, so nothing here counts as a value. A learned potential (PET-OMat) gave DFT its first guess.", "The remaining notes are on the crystal's structure and ground state.", "The ground state's bands, in r²SCAN+rVV10, touch or overlap only slightly, and that functional can close a real gap."]}, "run_times": {"this_property": ["The learned potential PET-OMat, relaxations of a supercell with a vacancy (62 atoms, 3 defect positions): 37 s on 16 vCPUs (AMD EPYC).", "r²SCAN+rVV10 relaxation in a fixed cell, 2 runs (9 k-points): 51 s (63 atoms, 6 steps) and 56 s (62 atoms, 5 steps) on 16 vCPUs (AMD EPYC).", "r²SCAN+rVV10 single point, 5 runs: from 31 s (62 atoms, 9 k-points) to 71 s (62 atoms, 24 k-points) on 16 vCPUs (AMD EPYC), summing to 4.1 min.", "r²SCAN+rVV10 single point, 2 runs (9 atoms): 7 s (63 k-points) and 12 s (168 k-points) on 4 vCPUs (AMD EPYC).", "Together these used 1.8 vCPU-hours.", "Its runs, timed or not, include those on the perfect crystal, but not any shared ones behind its element's energy."]}}